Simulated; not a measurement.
{"material": "amorphous Y₀.₉Ba₀.₁O₀.₈₈N₀.₃₈ on 4H-SiC", "family": "amorphous insulators on GaN and silicon carbide", "design": {"channel": "4H-SiC", "host": "Y", "guest": "Ba", "share": 0.1, "nitrogen": 0.3}, "what": "one cell of amorphous Y₀.₉Ba₀.₁O₀.₈₈N₀.₃₈", "formula": "Ba4Y38N16O37", "method": "Quenched from the melt with the learned potential PET-MAD, which also gave the vibrations, and relaxed with its cell in r²SCAN (our DFT code). The gap with vibrations is from one snapshot, so its difference from the gap at rest is noisy. A gap is at Γ. It passes over one filled level for every 20 anions, and up to as many empty ones that are spread over fewer than ten atoms. The optical permittivity is from r²SCAN in VASP.", "check_against_measurements": {"summary": "Barriers for holes were compared with 18 photoemission values from three groups, mostly of simple oxides on GaN. A change of insulator within one group's values was 0.63 eV off, against 1.03 eV for predicting no change, but among the metal oxides alone it was hardly better than predicting no change. Barriers for electrons failed the same check (1.6 eV off, no better than no change), and oxynitrides, the interface's own dipole and the other properties are unchecked.", "properties": {"barrier for holes": {"bar": "missed, with an error in a change of 0.63 eV, where 0.5 was allowed and predicting no change gives 1.03", "least_change_taken_as_resolved": "0.65 eV"}}, "failed": {"barrier for electrons": "an error in a change of 1.63 eV, against a bar of 0.50 and 1.60 for predicting no change"}}, "known_limit": "Against 12 measured cases on GaN and SiC, ten of this method's conduction edges were within about 0.8 eV, as often high as low. MgO's was about 3 eV too low, and that of an oxide of Al and Ti 1.5 eV too high. So a change in the barrier for electrons between insulators was no better than predicting none.", "caveats": ["By our own rule, a cell is partly crystallised if its cations' strongest Bragg peak is over half a perfect crystal's. Glassy ones have 0.15 to 0.4 of it, and some lie between.", "The hybrid's gaps of these glasses can miss those of real films by about 2 eV either way. Silica's is 9.9 eV against a measured 8.9 (Afanas'ev and Stesmans, 2000), and MgO's barriers on GaN are 2.3 eV for holes and 0.1 for electrons, against a measured 1.2 and 2.8 (Supardan and colleagues, 2019)."], "quench_ps": 13.8, "partly_crystallised": false, "density_g_cm3": 5.007, "optical_permittivity_zz": 4.685, "gap_ev": {"r2scan": 2.438, "hse06": 3.116, "dielectric_dependent_pbe0": 3.574, "dielectric_dependent_pbe0_with_vibrations": 3.545}, "cations": {"Ba": {"anions_around": 5.0, "median_bond_angstrom": 2.709}, "Y": {"anions_around": 5.632, "median_bond_angstrom": 2.312}}, "largest_force_left_ev_angstrom": 0.035, "structure_from_learned_potential": {"lattice_angstrom": [[11.773, 0.0, 0.0], [0.0, 11.773, 0.0], [0.0, 0.0, 11.773]], "sites_fractional": [["O", 0.5568, 0.8462, 0.6527], ["Ba", 0.1438, 0.0697, 0.1894], ["Y", 0.3688, 0.0968, 0.9875], ["Y", 0.8838, 0.501, 0.1786], ["Y", 0.4115, 0.8834, 0.7778], ["Y", 0.2756, 0.4007, 0.7975], ["N", 0.3274, 0.0223, 0.6539], ["O", 0.3703, 0.2534, 0.5408], ["Y", 0.6361, 0.1911, 0.9554], ["O", 0.5144, 0.7706, 0.9059], ["Y", 0.1706, 0.8878, 0.5825], ["Y", 0.3779, 0.7602, 0.0314], ["Y", 0.7483, 0.1314, 0.4578], ["N", 0.273, 0.7343, 0.1934], ["O", 0.8081, 0.5779, 0.0121], ["Y", 0.381, 0.8864, 0.2802], ["O", 0.3631, 0.0427, 0.1765], ["Y", 0.6889, 0.9659, 0.7491], ["Y", 0.0079, 0.3752, 0.6613], ["O", 0.2304, 0.9218, 0.3958], ["O", 0.0176, 0.6273, 0.1893], ["N", 0.651, 0.2553, 0.3304], ["N", 0.8876, 0.0962, 0.3202], ["Y", 0.8111, 0.216, 0.1926], ["Y", 0.6338, 0.7118, 0.2417], ["N", 0.2843, 0.5485, 0.4402], ["Y", 0.8345, 0.4097, 0.9372], ["Y", 0.8072, 0.4263, 0.4398], ["Y", 0.3479, 0.359, 0.1006], ["N", 0.3001, 0.9142, 0.9428], ["O", 0.8626, 0.4209, 0.7576], ["Y", 0.8812, 0.7469, 0.9985], ["O", 0.5098, 0.8329, 0.1444], ["Y", 0.8783, 0.0537, 0.9482], ["Y", 0.4903, 0.1664, 0.2464], ["O", 0.4846, 0.7452, 0.3744], ["Y", 0.7338, 0.2988, 0.6956], ["N", 0.2912, 0.4934, 0.9699], ["N", 0.107, 0.2841, 0.7866], ["Y", 0.0939, 0.781, 0.2458], ["O", 0.4737, 0.022, 0.395], ["O", 0.7535, 0.8033, 0.1316], ["O", 0.1483, 0.5117, 0.6841], ["O", 0.5142, 0.5746, 0.1577], ["Y", 0.1397, 0.6781, 0.7554], ["Y", 0.9214, 0.0705, 0.6532], ["O", 0.9998, 0.8884, 0.1142], ["O", 0.9212, 0.5428, 0.5108], ["N", 0.7897, 0.8822, 0.8944], ["Y", 0.2708, 0.3582, 0.4194], ["Y", 0.1069, 0.5673, 0.5014], ["Y", 0.1298, 0.5758, 0.0408], ["O", 0.0734, 0.0792, 0.9368], ["Y", 0.0144, 0.2177, 0.4163], ["Y", 0.5382, 0.3202, 0.4774], ["O", 0.9698, 0.8269, 0.3682], ["O", 0.6045, 0.1908, 0.5944], ["O", 0.195, 0.195, 0.3548], ["O", 0.9002, 0.2274, 0.0215], ["N", 0.5335, 0.0484, 0.8613], ["O", 0.6638, 0.3486, 0.8641], ["O", 0.2872, 0.7685, 0.6901], ["O", 0.0064, 0.4373, 0.0329], ["Ba", 0.4361, 0.6263, 0.5941], ["Y", 0.4511, 0.1551, 0.7054], ["O", 0.9122, 0.3509, 0.2941], ["Y", 0.374, 0.6046, 0.2888], ["Ba", 0.8571, 0.7537, 0.5347], ["Y", 0.2961, 0.0865, 0.4749], ["N", 0.7992, 0.1264, 0.7946], ["Y", 0.851, 0.9155, 0.2628], ["O", 0.2302, 0.2258, 0.0676], ["O", 0.0709, 0.7317, 0.5922], ["O", 0.1021, 0.0894, 0.5643], ["Y", 0.603, 0.4163, 0.2112], ["O", 0.6602, 0.4268, 0.554], ["O", 0.0775, 0.9393, 0.7438], ["Y", 0.1153, 0.897, 0.9322], ["O", 0.3298, 0.2121, 0.8313], ["O", 0.7251, 0.0675, 0.0766], ["N", 0.493, 0.2409, 0.0709], ["Y", 0.1761, 0.1112, 0.7537], ["N", 0.4186, 0.3614, 0.2891], ["N", 0.0671, 0.71, 0.9268], ["Ba", 0.5467, 0.5343, 0.9028], ["N", 0.8736, 0.2449, 0.5541], ["N", 0.7723, 0.9778, 0.5735], ["Y", 0.0763, 0.2687, 0.9705], ["O", 0.43, 0.4705, 0.7344], ["O", 0.7294, 0.5399, 0.2937], ["Y", 0.6339, 0.8958, 0.0098], ["O", 0.0957, 0.3762, 0.4863], ["O", 0.7409, 0.3712, 0.1035], ["Y", 0.586, 0.8944, 0.4813], ["O", 0.7142, 0.8295, 0.3663]]}, "structure_after_r2scan": {"lattice_angstrom": [[11.939, -0.046, -0.713], [-0.046, 11.168, 0.132], [-0.713, 0.132, 11.844]], "sites_fractional": [["O", 0.546, 0.8398, 0.6558], ["Ba", 0.1511, 0.0854, 0.1911], ["Y", 0.3812, 0.0991, 0.9774], ["Y", 0.8969, 0.4853, 0.1751], ["Y", 0.4047, 0.8931, 0.7673], ["Y", 0.2582, 0.4042, 0.7928], ["N", 0.3194, 0.0416, 0.6418], ["O", 0.3743, 0.2632, 0.5133], ["Y", 0.6428, 0.2087, 0.9501], ["O", 0.517, 0.7715, 0.9036], ["Y", 0.1342, 0.8873, 0.5696], ["Y", 0.3879, 0.7346, 0.0204], ["Y", 0.7314, 0.125, 0.4643], ["N", 0.2793, 0.7204, 0.1679], ["O", 0.7983, 0.5854, 0.0163], ["Y", 0.3997, 0.8841, 0.2613], ["O", 0.3707, 0.0513, 0.165], ["Y", 0.674, 0.9757, 0.7586], ["Y", 0.9968, 0.396, 0.654], ["O", 0.2512, 0.9194, 0.3561], ["O", 0.0166, 0.6329, 0.1772], ["N", 0.6489, 0.2745, 0.332], ["N", 0.8667, 0.07, 0.3531], ["Y", 0.8262, 0.1896, 0.2004], ["Y", 0.6442, 0.7043, 0.249], ["N", 0.2508, 0.5713, 0.4085], ["Y", 0.8326, 0.4384, 0.9205], ["Y", 0.797, 0.4208, 0.4247], ["Y", 0.3555, 0.3862, 0.081], ["N", 0.3079, 0.9111, 0.9307], ["O", 0.8584, 0.4665, 0.7454], ["Y", 0.8937, 0.7526, 0.0283], ["O", 0.5233, 0.8297, 0.1436], ["Y", 0.8776, 0.0465, 0.9697], ["Y", 0.4855, 0.1822, 0.2438], ["O", 0.4963, 0.7291, 0.3707], ["Y", 0.728, 0.3194, 0.6872], ["N", 0.2887, 0.5369, 0.9437], ["N", 0.0958, 0.284, 0.7789], ["Y", 0.1317, 0.7736, 0.2582], ["O", 0.5018, 0.0162, 0.3914], ["O", 0.772, 0.8084, 0.1641], ["O", 0.1507, 0.5263, 0.678], ["O", 0.5061, 0.5652, 0.1366], ["Y", 0.1516, 0.6959, 0.7703], ["Y", 0.9096, 0.0833, 0.69], ["O", 0.0308, 0.8906, 0.1165], ["O", 0.9149, 0.5388, 0.5131], ["N", 0.7833, 0.8803, 0.9086], ["Y", 0.2426, 0.3628, 0.4097], ["Y", 0.0864, 0.5941, 0.4966], ["Y", 0.1312, 0.5819, 0.041], ["O", 0.0422, 0.0692, 0.8938], ["Y", 0.0064, 0.1997, 0.4425], ["Y", 0.532, 0.3421, 0.4607], ["O", 0.0355, 0.7969, 0.4033], ["O", 0.5952, 0.209, 0.594], ["O", 0.1759, 0.178, 0.3786], ["O", 0.9629, 0.1745, 0.094], ["N", 0.5308, 0.06, 0.8602], ["O", 0.6619, 0.3737, 0.845], ["O", 0.2821, 0.7674, 0.6647], ["O", 0.002, 0.43, 0.0255], ["Ba", 0.4039, 0.6251, 0.5841], ["Y", 0.4394, 0.2063, 0.6988], ["O", 0.9125, 0.3396, 0.3047], ["Y", 0.378, 0.5899, 0.2854], ["Ba", 0.8351, 0.6895, 0.6361], ["Y", 0.3267, 0.0738, 0.4635], ["N", 0.7917, 0.1519, 0.8193], ["Y", 0.8712, 0.8753, 0.3276], ["O", 0.235, 0.2438, 0.0428], ["O", 0.0376, 0.7305, 0.6189], ["O", 0.0583, 0.0696, 0.5848], ["Y", 0.6204, 0.4091, 0.1746], ["O", 0.6603, 0.4563, 0.538], ["O", 0.1166, 0.9055, 0.7545], ["Y", 0.1232, 0.8957, 0.9456], ["O", 0.3233, 0.2137, 0.828], ["O", 0.7266, 0.0739, 0.0703], ["N", 0.5037, 0.266, 0.0686], ["Y", 0.1764, 0.1021, 0.7484], ["N", 0.3969, 0.3709, 0.2791], ["N", 0.0515, 0.7098, 0.925], ["Ba", 0.5386, 0.544, 0.878], ["N", 0.86, 0.2506, 0.5642], ["N", 0.7588, 0.9758, 0.5981], ["Y", 0.0668, 0.2591, 0.959], ["O", 0.4157, 0.4199, 0.7153], ["O", 0.7447, 0.533, 0.2666], ["Y", 0.639, 0.895, 0.017], ["O", 0.0905, 0.3762, 0.4955], ["O", 0.7591, 0.3471, 0.0822], ["Y", 0.6029, 0.8707, 0.4936], ["O", 0.7334, 0.7882, 0.4027]]}, "run_times": ["r²SCAN and HSE06 on the channel's crystal in our DFT code (8 atoms): 8 s on 16 vCPUs (Intel Xeon).", "melt, quench and vibrations of the glass with PET-MAD, 6 runs (95 atoms): 1,843 to 1,919 s each on 4 vCPUs (AMD EPYC).", "r²SCAN relaxation of the glass in our DFT code, 6 runs (95 atoms): 314 to 1,326 s each on 16 vCPUs (Intel Xeon).", "levels of the glass in our DFT code, once with HSE06 and twice with dielectric-dependent PBE0, 6 runs (95 atoms): 331 to 660 s each on 16 vCPUs (Intel Xeon).", "melt and quench of the insulator on the channel with PET-MAD, 10 runs (269 atoms): 555 to 1,448 s each on 16 vCPUs (AMD EPYC, Intel Xeon).", "r²SCAN relaxation of the stack in our DFT code, 10 runs (365 atoms): 261 to 957 s each on 16 vCPUs (Intel Xeon)."]}